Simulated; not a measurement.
{"material": "amorphous SiO₂/largely crystalline HfO₂ with an oxide layer of 75% Yb and 25% Ti", "family": "dipole layers between amorphous silica and largely crystalline hafnia", "design": {"dopant": "Ti", "codopant": "Yb", "share": 75}, "added_cations_1e14_per_cm2": {"Ti": 1.81, "Yb": 5.44}, "method": "Learned potentials made this structure. NEP89 quenched the two films, and PET-MAD relaxed them, and then, with every mass set to 25 u, melted the middle of the stack at 5000 K, held it at 3200 K for 4.5 ps, cooled it to 1400 K in 9 ps and then to 100 K, and relaxed it. r²SCAN in VASP at 420 eV (PAW, Γ point, dipole correction) then relaxed it for up to 12 steps, towards 0.12 eV/Å. Atoms tagged 0 stayed where the potentials put them, and those tagged 2 moved as one body. A threshold shift is the vacuum step of a blank, which is the same stack with a layer of HfO₂, less this stack's. The learned potential is poor for open 4f shells, so it melted Lu in place of Yb, and only the DFT relaxation tells the two apart. There Yb is trivalent, with its 4f electrons held in the core, so their levels are left out of the gap. Our DFT code has no PAW file of Eu, Gd or Yb with 4f in the core, so VASP calculated these cells. The undoped ones are our DFT code's.", "check_against_measurements": "This method missed its check: for six elements, differences between mean shifts were 0.32 V off, where 0.25 was allowed and predicting no change gives 0.44. That supports a large change's direction, and not its size. The other quantities are unchecked. Measured with Ti alone, in other stacks: about +0.25 V for 1 nm of its oxide (Maeng et al., Applied Physics Letters 96, 082905, 2010). No measured shift was compared for Yb.", "limits": "There is no silicon channel, gate metal or fixed charge, and the layer was put at the interface by hand. The potentials have no explicit long-range electrostatics. PET-MAD's energies favour large dipoles more than r²SCAN's do, so it probably exaggerates differences between layers. The slab's free faces can set its gap. The melt's height is fixed by an assumed volume for each oxide, which the added thickness mostly repeats.", "note": "This is one small glass. Its step scatters from glass to glass by 0.6 to 1.2 V, depending on the layer, so only the mean of many is a prediction. A state's shares are of its weight inside VASP's PAW spheres, and another division would give other shares.", "zero_of_the_shifts": "The blank only adds HfO₂ to HfO₂, which should shift nothing, yet its vacuum step lies 0.26 ± 0.05 V from that of the stack with no layer, for an unknown cause. So the zero of these shifts is unsure by about that much, and those from the blank were mostly more negative than the measured ones. This layer's mean shift is negative from the blank and positive from the stack with no layer, so the calculation doesn't show which way it moves a threshold.", "threshold_shift_of_all_cells_V": {"mean": -0.137, "standard_error": 0.068, "cells": 126, "mean_from_the_stack_with_no_layer": 0.123}, "r2SCAN": {"vacuum_step_hafnia_less_silica_eV": -1.892, "slab_gap_eV": 3.427, "highest_filled_state_shares": {"O": 0.96, "Si": 0.0, "Hf": 0.02, "Yb": 0.02, "Ti": 0.0}, "lowest_empty_state_shares": {"O": 0.1, "Si": 0.0, "Hf": 0.04, "Yb": 0.04, "Ti": 0.82}, "threshold_shift_V": 0.596, "largest_force_left_eV_per_angstrom": 0.123, "dopants": {"Ti": {"effective_coordination_number": 4.53, "oxygen_bond_angstrom": 1.891, "share_of_its_oxygens_on_Si": 0.0, "share_of_its_oxygens_on_Hf": 0.75}, "Yb": {"effective_coordination_number": 5.41, "oxygen_bond_angstrom": 2.232, "share_of_its_oxygens_on_Si": 0.32, "share_of_its_oxygens_on_Hf": 0.71}}, "Si_O_Si_bridges": 42, "oxygens_on_one_Si": 12, "O_O_bonds": 0}, "structure_from_the_learned_potentials": {"cell_angstrom": [10.5, 10.5, 29.0], "elements": "O O Si O O O O Si O O O Si O O O Si O Si Si O O O O O O O Si O Si Si O O O Si O O Si O Si O Si O O O O Si O O Si O Si O O O O Si O O Si O O Si Si O O Si Si O Si Si O O O O Hf O O O O O O O O O Hf Hf O Hf Hf O O Hf O Hf O O O Hf O Hf Hf O O O O O O Hf Hf O O O Hf Hf O O Hf O Hf O O Hf O O O Hf O O O O Hf Hf O Hf O O O Hf O O O O Hf Hf O Yb Yb Yb Ti O O Yb O O Ti Yb O O O O O Yb O O O", "tags": "100010011000011001001011001001101010111110011001111100111000010011110011221211122212221211122112112121212221221112121211222212211112221121112121111111111111111111111", "positions_angstrom": [[6.485, 9.02, 10.02], [10.329, 9.98, 5.586], [3.38, 1.358, 6.289], [6.757, 5.049, 8.483], [0.456, 9.036, 10.19], [6.169, 8.656, 5.786], [4.841, 9.188, 7.968], [3.82, 9.514, 12.041], [6.179, 1.326, 13.996], [3.032, 5.545, 5.361], [8.821, 7.913, 5.662], [7.364, 7.682, 6.329], [7.902, 3.769, 6.514], [8.805, 7.561, 10.351], [3.14, 2.126, 10.524], [0.332, 0.782, 6.404], [10.494, 8.426, 7.694], [4.183, 2.077, 9.295], [10.331, 9.633, 8.783], [9.469, 2.91, 8.51], [9.249, 4.059, 11.019], [4.723, 3.605, 9.11], [5.382, 5.626, 10.747], [5.305, 0.894, 9.548], [10.488, 4.592, 6.806], [1.016, 7.548, 5.395], [10.208, 3.516, 9.816], [3.54, 8.05, 6.023], [9.413, 3.357, 6.949], [1.547, 5.538, 12.479], [1.906, 4.115, 11.784], [0.295, 0.471, 8.008], [0.569, 2.308, 10.418], [10.304, 8.426, 6.064], [0.72, 6.608, 11.487], [1.853, 0.997, 5.968], [10.239, 7.869, 11.134], [4.626, 8.403, 12.906], [4.658, 1.615, 13.563], [8.257, 2.088, 12.564], [1.832, 2.502, 11.423], [9.912, 2.078, 6.082], [6.963, 6.157, 6.025], [6.769, 3.465, 10.769], [0.726, 4.685, 9.261], [3.625, 4.202, 6.127], [1.872, 6.428, 7.526], [2.292, 9.155, 12.591], [7.86, 8.497, 9.355], [3.935, 9.362, 10.445], [5.925, 4.486, 9.774], [9.872, 8.541, 12.604], [3.558, 1.579, 7.896], [3.666, 2.724, 5.437], [7.94, 10.016, 13.345], [5.154, 9.768, 9.452], [4.253, 0.534, 12.452], [4.324, 0.111, 5.822], [2.386, 6.914, 6.042], [5.187, 4.408, 6.494], [7.48, 7.823, 7.928], [8.717, 8.657, 13.848], [4.714, 9.126, 6.367], [2.556, 3.998, 7.35], [7.827, 7.378, 14.266], [7.952, 3.566, 11.899], [7.736, 1.082, 13.755], [1.586, 1.532, 12.659], [6.7, 4.818, 6.871], [1.29, 4.928, 7.762], [7.468, 4.58, 13.092], [8.746, 9.831, 9.073], [6.393, 5.836, 23.575], [1.143, 8.59, 21.814], [2.382, 0.831, 16.272], [1.135, 5.863, 21.623], [9.737, 9.169, 15.033], [4.605, 3.262, 13.36], [2.276, 9.638, 15.107], [4.647, 8.592, 21.803], [4.646, 0.617, 21.618], [6.394, 0.586, 23.57], [4.553, 8.362, 15.53], [2.891, 5.838, 23.569], [9.896, 9.71, 22.112], [8.142, 1.873, 23.208], [2.814, 1.951, 19.809], [8.142, 7.122, 23.205], [1.334, 0.529, 19.445], [3.818, 1.692, 17.572], [9.831, 6.415, 16.103], [4.643, 1.875, 23.201], [4.642, 3.341, 21.812], [4.502, 0.71, 19.405], [6.433, 4.697, 19.928], [9.893, 8.275, 23.639], [7.991, 9.718, 18.106], [8.039, 0.657, 19.474], [6.391, 8.278, 23.627], [4.639, 5.84, 19.403], [4.643, 7.127, 23.196], [9.902, 7.235, 18.947], [6.391, 3.027, 23.636], [0.712, 1.27, 15.339], [1.139, 3.338, 21.812], [9.89, 5.833, 23.575], [8.149, 8.587, 21.814], [0.99, 5.293, 15.835], [9.888, 4.457, 22.105], [9.89, 3.025, 23.632], [6.506, 7.254, 19.597], [6.227, 1.846, 19.286], [8.28, 6.024, 19.507], [2.89, 4.458, 22.105], [9.863, 4.836, 20.045], [2.896, 8.277, 23.626], [1.031, 6.077, 19.524], [9.896, 0.585, 23.584], [9.754, 2.123, 16.452], [2.903, 4.679, 19.956], [2.891, 3.026, 23.632], [2.896, 9.71, 22.101], [8.149, 0.611, 21.627], [4.644, 5.862, 21.619], [2.264, 6.912, 15.838], [1.141, 1.874, 23.204], [2.898, 0.586, 23.569], [6.652, 3.45, 16.199], [4.819, 9.602, 18.056], [6.374, 9.932, 20.002], [6.774, 3.487, 18.149], [6.393, 4.458, 22.106], [8.14, 3.334, 21.812], [1.14, 7.124, 23.203], [1.726, 9.928, 17.707], [9.932, 10.423, 19.889], [8.14, 5.861, 21.623], [2.645, 3.378, 18.296], [8.53, 1.36, 15.127], [2.932, 9.901, 20.014], [1.139, 0.615, 21.623], [2.521, 3.769, 16.188], [6.4, 9.71, 22.101], [3.074, 7.954, 14.161], [3.824, 1.508, 14.953], [5.188, 5.248, 12.749], [0.792, 10.377, 13.636], [9.367, 8.262, 16.943], [5.78, 7.17, 15.956], [4.954, 6.9, 17.604], [8.532, 2.169, 18.166], [8.148, 5.193, 15.231], [3.004, 6.175, 12.989], [0.715, 5.338, 13.839], [6.391, 8.692, 18.467], [3.136, 8.264, 17.421], [2.819, 7.064, 19.153], [1.195, 4.917, 17.96], [1.031, 1.948, 17.869], [9.817, 3.89, 15.747], [7.258, 7.771, 16.901], [4.581, 3.544, 15.669], [5.539, 5.635, 14.982], [7.923, 5.125, 17.794], [4.644, 4.226, 18.04]]}, "structure_after_r2SCAN": {"cell_angstrom": [10.5, 10.5, 29.0], "elements": "O O Si O O O O Si O O O Si O O O Si O Si Si O O O O O O O Si O Si Si O O O Si O O Si O Si O Si O O O O Si O O Si O Si O O O O Si O O Si O O Si Si O O Si Si O Si Si O O O O Hf O O O O O O O O O Hf Hf O Hf Hf O O Hf O Hf O O O Hf O Hf Hf O O O O O O Hf Hf O O O Hf Hf O O Hf O Hf O O Hf O O O Hf O O O O Hf Hf O Hf O O O Hf O O O O Hf Hf O Yb Yb Yb Ti O O Yb O O Ti Yb O O O O O Yb O O O", "tags": "100010011000011001001011001001101010111110011001111100111000010011110011221211122212221211122112112121212221221112121211222212211112221121112121111111111111111111111", "positions_angstrom": [[6.477, 9.038, 10.02], [10.329, 9.98, 5.586], [3.38, 1.358, 6.289], [6.757, 5.049, 8.483], [0.45, 9.08, 10.196], [6.169, 8.656, 5.786], [4.841, 9.188, 7.968], [3.84, 9.655, 11.946], [6.178, 1.476, 13.944], [3.032, 5.545, 5.361], [8.821, 7.913, 5.662], [7.364, 7.682, 6.329], [7.902, 3.769, 6.514], [8.799, 7.561, 10.316], [3.122, 2.149, 10.474], [0.332, 0.782, 6.404], [10.494, 8.426, 7.694], [4.196, 2.084, 9.276], [10.331, 9.633, 8.783], [9.469, 2.91, 8.51], [9.226, 4.185, 10.952], [4.723, 3.605, 9.11], [5.294, 5.755, 10.628], [5.355, 0.934, 9.512], [10.488, 4.592, 6.806], [1.016, 7.548, 5.395], [10.191, 3.558, 9.803], [3.54, 8.05, 6.023], [9.413, 3.357, 6.949], [1.612, 5.645, 12.378], [1.963, 4.208, 11.716], [0.295, 0.471, 8.008], [0.535, 2.367, 10.462], [10.304, 8.426, 6.064], [0.76, 6.678, 11.395], [1.853, 0.997, 5.968], [10.224, 7.892, 11.089], [4.655, 8.511, 12.761], [4.684, 1.797, 13.433], [8.274, 2.293, 12.554], [1.853, 2.595, 11.383], [9.912, 2.078, 6.082], [6.963, 6.157, 6.025], [6.705, 3.624, 10.833], [0.734, 4.698, 9.259], [3.625, 4.202, 6.127], [1.872, 6.428, 7.526], [2.316, 9.302, 12.526], [7.847, 8.509, 9.343], [3.895, 9.477, 10.359], [5.873, 4.556, 9.749], [9.811, 8.543, 12.551], [3.558, 1.579, 7.896], [3.666, 2.724, 5.437], [7.98, 10.231, 13.207], [5.174, 9.807, 9.418], [4.306, 0.661, 12.364], [4.324, 0.111, 5.822], [2.386, 6.914, 6.042], [5.187, 4.408, 6.494], [7.48, 7.823, 7.928], [8.679, 8.85, 13.748], [4.714, 9.126, 6.367], [2.556, 3.998, 7.35], [7.676, 7.664, 14.25], [7.954, 3.75, 11.88], [7.743, 1.269, 13.71], [1.663, 1.66, 12.652], [6.7, 4.818, 6.871], [1.29, 4.928, 7.762], [7.517, 4.816, 13.042], [8.742, 9.838, 9.066], [6.439, 6.274, 23.346], [1.189, 9.028, 21.585], [2.389, 1.12, 16.116], [1.181, 6.3, 21.394], [9.735, 9.393, 14.884], [4.676, 3.445, 13.221], [2.345, 9.848, 15.035], [4.693, 9.03, 21.574], [4.691, 1.055, 21.389], [6.439, 1.024, 23.341], [4.61, 8.629, 15.321], [2.936, 6.276, 23.34], [9.942, 10.148, 21.883], [8.187, 2.311, 22.978], [2.854, 2.323, 19.579], [8.188, 7.56, 22.976], [1.372, 0.891, 19.247], [3.866, 2.073, 17.347], [9.851, 6.688, 15.927], [4.689, 2.313, 22.972], [4.688, 3.779, 21.583], [4.547, 1.079, 19.174], [6.488, 5.09, 19.716], [9.939, 8.713, 23.41], [8.058, 10.081, 17.906], [8.069, 1.014, 19.266], [6.437, 8.715, 23.398], [4.674, 6.224, 19.162], [4.689, 7.565, 22.967], [9.951, 7.586, 18.749], [6.437, 3.465, 23.407], [0.692, 1.449, 15.213], [1.185, 3.776, 21.583], [9.936, 6.271, 23.346], [8.195, 9.025, 21.585], [1.004, 5.554, 15.701], [9.934, 4.895, 21.876], [9.935, 3.463, 23.403], [6.586, 7.64, 19.424], [6.256, 2.212, 19.086], [8.314, 6.396, 19.292], [2.935, 4.896, 21.876], [9.898, 5.232, 19.837], [2.942, 8.715, 23.397], [1.085, 6.443, 19.314], [9.942, 1.023, 23.355], [9.786, 2.372, 16.326], [2.941, 5.072, 19.748], [2.936, 3.464, 23.403], [2.942, 10.148, 21.872], [8.194, 1.049, 21.398], [4.69, 6.3, 21.39], [2.295, 7.155, 15.696], [1.187, 2.312, 22.975], [2.943, 1.024, 23.34], [6.697, 3.744, 16.051], [4.85, 9.991, 17.829], [6.404, 10.324, 19.785], [6.808, 3.839, 17.99], [6.439, 4.896, 21.877], [8.185, 3.772, 21.583], [1.186, 7.562, 22.974], [1.766, 10.251, 17.564], [9.97, 10.803, 19.69], [8.186, 6.299, 21.394], [2.683, 3.74, 18.113], [8.507, 1.537, 15.102], [2.989, 10.302, 19.814], [1.184, 1.053, 21.394], [2.546, 4.064, 16.017], [6.445, 10.148, 21.872], [3.114, 8.111, 14.031], [3.804, 1.744, 14.794], [5.237, 5.45, 12.642], [0.81, 10.517, 13.566], [9.42, 8.555, 16.803], [5.912, 7.488, 15.689], [5.049, 7.289, 17.427], [8.568, 2.538, 18.014], [8.171, 5.396, 15.183], [3.053, 6.314, 12.883], [0.77, 5.484, 13.735], [6.428, 9.044, 18.252], [3.208, 8.614, 17.17], [2.849, 7.423, 18.902], [1.212, 5.219, 17.798], [1.06, 2.268, 17.672], [9.852, 4.121, 15.612], [7.334, 8.102, 16.777], [4.604, 3.729, 15.552], [5.534, 5.896, 14.867], [7.958, 5.464, 17.587], [4.682, 4.584, 17.855]]}, "run_times": ["melt and quench of 2 cells with the learned potential PET-MAD, 64 runs (165 atoms): 2,220 to 6,643 s each on 4 vCPUs (AMD EPYC, Intel Xeon).", "r²SCAN relaxation in VASP, 127 runs (165 atoms): 1,233 to 15,288 s each on 16 vCPUs (AMD EPYC, Intel Xeon).", "HSE06 single point in VASP, 4 runs (165 atoms): 1,239 to 1,842 s each on 16 vCPUs (AMD EPYC, Intel Xeon)."]}